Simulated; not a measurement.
{"formula": "Gd2SiO5", "space_group": "P2_1/c", "property": "Raman spectrum", "method": {"name": "harmonic modes at Γ, from force constants by displacements in r²SCAN, and Raman tensors by perturbation theory in PBEsol, with Placzek's formula for a powder's areas at 532 nm and 300 K, off resonance", "program": "The DFT code, with our own scripts for the modes, their symmetries and their areas", "known_error": "In our tests on 11 magnets with a gap, ten of them with a U, half of 62 measured Raman lines were met within 1.2%, and nine in ten within 3.8%."}, "notes": ["Strongest means of largest area. Widths aren't calculated, and a narrow line may stand taller.", "At third order the DFT code takes a magnet only in a GGA without a U, whose gap is usually far too narrow, and the response may then be several times too large. So the lines' areas, the permittivity and any longitudinal frequency are unsettled, and nothing that rests on them counts as a value.", "Only a few kinds of bond are examined in naming a mode's motion, so it may also stretch others.", "Scattering by magnons is left out.", "The remaining notes are on the crystal's structure and ground state.", "The gap in r²SCAN is typically 20 to 30% too narrow, by our tests.", "r²SCAN can choose the wrong magnetic order, or give one to a crystal that really has none."], "caution": "Some of these results are doubtful; see the notes after them.", "values": {"lines_allowed_by_symmetry": 48, "strongest_line_cm-1": null, "strongest_line_percent_of_area": null, "strongest_line_efficiency_1e-9_per_cm_per_sr": null, "total_efficiency_1e-9_per_cm_per_sr": null, "lines": [{"frequency_cm-1": 68, "symmetry": "Ag", "area_percent_of_strongest": null, "kinetic_energy_and_motion": "Gd 72%, O 24%"}, {"frequency_cm-1": 71, "symmetry": "Bg", "area_percent_of_strongest": null, "kinetic_energy_and_motion": "Gd 48%, O 45%"}, {"frequency_cm-1": 90, "symmetry": "Ag", "area_percent_of_strongest": null, "kinetic_energy_and_motion": "Gd 91%"}, {"frequency_cm-1": 97, "symmetry": "Bg", "area_percent_of_strongest": null, "kinetic_energy_and_motion": "Gd 90%"}, {"frequency_cm-1": 99, "symmetry": "Ag", "area_percent_of_strongest": null, "kinetic_energy_and_motion": "Gd 94%"}, {"frequency_cm-1": 106, "symmetry": "Ag", "area_percent_of_strongest": null, "kinetic_energy_and_motion": "Gd 93%"}, {"frequency_cm-1": 112, "symmetry": "Bg", "area_percent_of_strongest": null, "kinetic_energy_and_motion": "Gd 56%, O 39%"}, {"frequency_cm-1": 132, "symmetry": "Bg", "area_percent_of_strongest": null, "kinetic_energy_and_motion": "Gd 85%"}, {"frequency_cm-1": 136, "symmetry": "Ag", "area_percent_of_strongest": null, "kinetic_energy_and_motion": "Gd 93%"}, {"frequency_cm-1": 144, "symmetry": "Ag", "area_percent_of_strongest": null, "kinetic_energy_and_motion": "Gd 73%, O 24%"}, {"frequency_cm-1": 146, "symmetry": "Bg", "area_percent_of_strongest": null, "kinetic_energy_and_motion": "Gd 49%, O 42%"}, {"frequency_cm-1": 170, "symmetry": "Ag", "area_percent_of_strongest": null, "kinetic_energy_and_motion": "Gd 52%, O 47%"}, {"frequency_cm-1": 175, "symmetry": "Bg", "area_percent_of_strongest": null, "kinetic_energy_and_motion": "Gd 84%"}, {"frequency_cm-1": 183, "symmetry": "Bg", "area_percent_of_strongest": null, "kinetic_energy_and_motion": "Gd 63%, O 34%"}, {"frequency_cm-1": 207, "symmetry": "Bg", "area_percent_of_strongest": null, "kinetic_energy_and_motion": "Gd 49%, O 48%"}, {"frequency_cm-1": 216, "symmetry": "Ag", "area_percent_of_strongest": null, "kinetic_energy_and_motion": "O 84%; stretches Gd–O"}, {"frequency_cm-1": 220, "symmetry": "Bg", "area_percent_of_strongest": null, "kinetic_energy_and_motion": "O 57%, Gd 26%, Si 17%; shifts SiO₄ groups"}, {"frequency_cm-1": 226, "symmetry": "Ag", "area_percent_of_strongest": null, "kinetic_energy_and_motion": "O 82%; turns SiO₄ groups"}, {"frequency_cm-1": 233, "symmetry": "Ag", "area_percent_of_strongest": null, "kinetic_energy_and_motion": "O 72%, Si 21%; shifts SiO₄ groups"}, {"frequency_cm-1": 253, "symmetry": "Bg", "area_percent_of_strongest": null, "kinetic_energy_and_motion": "O 74%, Gd 21%; stretches Gd–O"}, {"frequency_cm-1": 272, "symmetry": "Bg", "area_percent_of_strongest": null, "kinetic_energy_and_motion": "O 63%, Si 19%, Gd 19%; shifts SiO₄ groups"}, {"frequency_cm-1": 274, "symmetry": "Ag", "area_percent_of_strongest": null, "kinetic_energy_and_motion": "O 80%, Si 18%; shifts SiO₄ groups"}, {"frequency_cm-1": 294, "symmetry": "Bg", "area_percent_of_strongest": null, "kinetic_energy_and_motion": "O 87%"}, {"frequency_cm-1": 308, "symmetry": "Ag", "area_percent_of_strongest": null, "kinetic_energy_and_motion": "O 79%, Si 19%"}, {"frequency_cm-1": 334, "symmetry": "Ag", "area_percent_of_strongest": null, "kinetic_energy_and_motion": "O 95%; stretches Gd–O"}, {"frequency_cm-1": 356, "symmetry": "Bg", "area_percent_of_strongest": null, "kinetic_energy_and_motion": "O 95%; stretches Gd–O"}, {"frequency_cm-1": 373, "symmetry": "Bg", "area_percent_of_strongest": null, "kinetic_energy_and_motion": "O 95%; stretches Gd–O"}, {"frequency_cm-1": 377, "symmetry": "Ag", "area_percent_of_strongest": null, "kinetic_energy_and_motion": "O 92%; bends SiO₄ groups"}, {"frequency_cm-1": 385, "symmetry": "Ag", "area_percent_of_strongest": null, "kinetic_energy_and_motion": "O 97%; bends SiO₄ groups"}, {"frequency_cm-1": 387, "symmetry": "Bg", "area_percent_of_strongest": null, "kinetic_energy_and_motion": "O 99%; stretches Gd–O"}, {"frequency_cm-1": 409, "symmetry": "Ag", "area_percent_of_strongest": null, "kinetic_energy_and_motion": "O 98%; stretches Gd–O"}, {"frequency_cm-1": 440, "symmetry": "Bg", "area_percent_of_strongest": null, "kinetic_energy_and_motion": "O 94%; bends SiO₄ groups"}, {"frequency_cm-1": 447, "symmetry": "Ag", "area_percent_of_strongest": null, "kinetic_energy_and_motion": "O 89%; stretches Gd–O"}, {"frequency_cm-1": 479, "symmetry": "Ag", "area_percent_of_strongest": null, "kinetic_energy_and_motion": "O 78%, Si 21%; bends SiO₄ groups"}, {"frequency_cm-1": 490, "symmetry": "Bg", "area_percent_of_strongest": null, "kinetic_energy_and_motion": "O 85%; stretches Gd–O"}, {"frequency_cm-1": 524, "symmetry": "Bg", "area_percent_of_strongest": null, "kinetic_energy_and_motion": "O 71%, Si 28%; bends SiO₄ groups"}, {"frequency_cm-1": 537, "symmetry": "Bg", "area_percent_of_strongest": null, "kinetic_energy_and_motion": "O 78%, Si 21%; bends SiO₄ groups"}, {"frequency_cm-1": 540, "symmetry": "Ag", "area_percent_of_strongest": null, "kinetic_energy_and_motion": "O 74%, Si 25%; bends SiO₄ groups"}, {"frequency_cm-1": 553, "symmetry": "Ag", "area_percent_of_strongest": null, "kinetic_energy_and_motion": "O 85%; bends SiO₄ groups"}, {"frequency_cm-1": 572, "symmetry": "Bg", "area_percent_of_strongest": null, "kinetic_energy_and_motion": "O 82%, Si 17%; bends SiO₄ groups"}, {"frequency_cm-1": 853, "symmetry": "Ag", "area_percent_of_strongest": null, "kinetic_energy_and_motion": "O 66%, Si 34%; stretches Si–O antisymmetrically"}, {"frequency_cm-1": 862, "symmetry": "Bg", "area_percent_of_strongest": null, "kinetic_energy_and_motion": "O 67%, Si 33%; stretches Si–O antisymmetrically"}, {"frequency_cm-1": 868, "symmetry": "Bg", "area_percent_of_strongest": null, "kinetic_energy_and_motion": "O 90%; stretches Si–O"}, {"frequency_cm-1": 882, "symmetry": "Ag", "area_percent_of_strongest": null, "kinetic_energy_and_motion": "O 91%; stretches Si–O"}, {"frequency_cm-1": 928, "symmetry": "Bg", "area_percent_of_strongest": null, "kinetic_energy_and_motion": "O 62%, Si 38%; stretches Si–O antisymmetrically"}, {"frequency_cm-1": 947, "symmetry": "Ag", "area_percent_of_strongest": null, "kinetic_energy_and_motion": "O 60%, Si 40%; stretches Si–O antisymmetrically"}, {"frequency_cm-1": 1020, "symmetry": "Ag", "area_percent_of_strongest": null, "kinetic_energy_and_motion": "O 59%, Si 40%; stretches Si–O antisymmetrically"}, {"frequency_cm-1": 1028, "symmetry": "Bg", "area_percent_of_strongest": null, "kinetic_energy_and_motion": "O 60%, Si 40%; stretches Si–O antisymmetrically"}], "optical_modes_by_where_symmetry_allows_them": {"Raman": "24Ag + 24Bg", "infrared": "23Au + 22Bu"}, "mean_electronic_permittivity_in_PBEsol": null}, "structure": {"cell": {"a": 9.138, "b": 7.045, "c": 6.749, "beta": 107.44}, "sites": [["Gd", "4e", 0.0258, 0.1246, 0.2338], ["Gd", "4e", 0.3858, 0.1462, 0.0831], ["Si", "4e", 0.2979, 0.5868, 0.039], ["O", "4e", 0.1152, 0.637, 0.9925], ["O", "4e", 0.1165, 0.1203, 0.948], ["O", "4e", 0.2949, 0.0695, 0.356], ["O", "4e", 0.3666, 0.0427, 0.7452], ["O", "4e", 0.404, 0.7311, 0.5494]], "relaxed_in": "r²SCAN", "starting_structure": "a calculated one from the Materials Project"}, "ground_state": {"method": "r²SCAN", "program": "dft", "energy_above_hull_meV_per_atom": 0, "magnetic_order": "antiferromagnetic", "kind_of_order_is_decided_in_this_method": false}, "notes_on_the_results": {"notes": ["By the unsettled areas, the line of largest area, at 68 cm⁻¹ and of symmetry Ag, has an efficiency of 42.4 × 10⁻⁹ per cm and steradian, and 9% of the area of all the lines. Together, they have 471 × 10⁻⁹ per cm and steradian.", "The line at 334 cm⁻¹ is 90% as strong as the strongest, so a small error could make them change places.", "In the vibration at 68 cm⁻¹, with the largest move of an atom taken as 0.1 Å, the first-order changes of length include −0.02 to +0.04 Å for Gd–O (2.28 to 2.68 Å long, and changing most at 2.68).", "A separate calculation of its harmonic spectrum, by frozen waves, found no imaginary mode at its own wavevectors.", "The remaining notes are on the crystal's structure and ground state.", "The magnetic order is undecided, since the lowest states are too close to rank with confidence.", "The gap depends on the order: in r²SCAN and on the same k-points, another state, with a net moment of 3.5 μB per formula unit, has a gap that is 0.08 eV narrower."]}, "run_times": {"this_property": ["r²SCAN finite-difference Γ-point phonons with their ground state (32 atoms, 24 k-points, spin-polarised): 30 min on 16 vCPUs (AMD EPYC).", "PBEsol single point (32 atoms, 24 k-points, spin-polarised): 61 s on 4 vCPUs (AMD EPYC).", "PBEsol single point (32 atoms, 96 k-points, spin-polarised): 52 s on 16 vCPUs (AMD EPYC).", "PBEsol DFPT Raman tensors and χ⁽²⁾ with their ground state (32 atoms, 18 k-points, 4×4×4 k-mesh for the field's response in a reduced basis, spin-polarised): 42 min on 16 vCPUs (AMD EPYC).", "PBEsol single point with band energies, 2 runs (32 atoms, 96 k-points, spin-polarised): 67 s (bands at 30 k-points) and 2.0 min (bands at 85 k-points) on 16 vCPUs (AMD EPYC).", "Together these used 20 vCPU-hours."]}}